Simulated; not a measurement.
{"material": "amorphous Sc₀.₆La₀.₄O₁.₅ on 4H-SiC", "family": "amorphous insulators on GaN and silicon carbide", "design": {"channel": "4H-SiC", "host": "Sc", "guest": "La", "share": 0.4, "nitrogen": 0}, "what": "one cell of amorphous Sc₀.₆La₀.₄O₁.₅", "formula": "La16Sc24O60", "method": "Quenched from the melt with the learned potential PET-MAD, which also gave the vibrations, and relaxed with its cell in r²SCAN (our DFT code). The gap with vibrations is from one snapshot, so its difference from the gap at rest is noisy. A gap is at Γ. It passes over one filled level for every 20 anions, and up to as many empty ones that are spread over fewer than ten atoms. The optical permittivity is from r²SCAN in VASP.", "check_against_measurements": {"summary": "Barriers for holes were compared with 18 photoemission values from three groups, mostly of simple oxides on GaN. A change of insulator within one group's values was 0.63 eV off, against 1.03 eV for predicting no change, but among the metal oxides alone it was hardly better than predicting no change. Barriers for electrons failed the same check (1.6 eV off, no better than no change), and oxynitrides, the interface's own dipole and the other properties are unchecked.", "properties": {"barrier for holes": {"bar": "missed, with an error in a change of 0.63 eV, where 0.5 was allowed and predicting no change gives 1.03", "least_change_taken_as_resolved": "0.65 eV"}}, "failed": {"barrier for electrons": "an error in a change of 1.63 eV, against a bar of 0.50 and 1.60 for predicting no change"}}, "known_limit": "Against 12 measured cases on GaN and SiC, ten of this method's conduction edges were within about 0.8 eV, as often high as low. MgO's was about 3 eV too low, and that of an oxide of Al and Ti 1.5 eV too high. So a change in the barrier for electrons between insulators was no better than predicting none.", "caveats": ["By our own rule, a cell is partly crystallised if its cations' strongest Bragg peak is over half a perfect crystal's. Glassy ones have 0.15 to 0.4 of it, and some lie between.", "The hybrid's gaps of these glasses can miss those of real films by about 2 eV either way. Silica's is 9.9 eV against a measured 8.9 (Afanas'ev and Stesmans, 2000), and MgO's barriers on GaN are 2.3 eV for holes and 0.1 for electrons, against a measured 1.2 and 2.8 (Supardan and colleagues, 2019)."], "quench_ps": 13.8, "partly_crystallised": false, "density_g_cm3": 4.971, "optical_permittivity_zz": 4.234, "gap_ev": {"r2scan": 4.325, "hse06": 5.456, "dielectric_dependent_pbe0": 6.078, "dielectric_dependent_pbe0_with_vibrations": 5.836}, "cations": {"La": {"anions_around": 7.25, "median_bond_angstrom": 2.509}, "Sc": {"anions_around": 5.75, "median_bond_angstrom": 2.11}}, "largest_force_left_ev_angstrom": 0.028, "structure_from_learned_potential": {"lattice_angstrom": [[11.182, 0.0, 0.0], [0.0, 11.182, 0.0], [0.0, 0.0, 11.182]], "sites_fractional": [["O", 0.4091, 0.9191, 0.1068], ["La", 0.48, 0.8601, 0.9245], ["Sc", 0.1587, 0.1703, 0.5769], ["O", 0.1283, 0.5899, 0.8052], ["La", 0.5475, 0.1811, 0.4631], ["O", 0.9961, 0.589, 0.4168], ["Sc", 0.2421, 0.8392, 0.1405], ["La", 0.3341, 0.4253, 0.5358], ["O", 0.5207, 0.065, 0.6371], ["Sc", 0.8304, 0.6473, 0.5336], ["Sc", 0.7482, 0.8903, 0.2933], ["O", 0.0691, 0.5328, 0.1881], ["O", 0.7685, 0.5647, 0.8862], ["O", 0.4941, 0.815, 0.7024], ["O", 0.0917, 0.8199, 0.4732], ["Sc", 0.3009, 0.6348, 0.8442], ["O", 0.8058, 0.8079, 0.4515], ["O", 0.7151, 0.3114, 0.3984], ["Sc", 0.387, 0.7089, 0.5845], ["O", 0.0625, 0.1391, 0.8407], ["O", 0.2372, 0.4328, 0.349], ["La", 0.5999, 0.5735, 0.7513], ["O", 0.8924, 0.225, 0.0789], ["O", 0.2428, 0.6215, 0.5082], ["O", 0.9181, 0.9704, 0.253], ["O", 0.3171, 0.2165, 0.4833], ["O", 0.3451, 0.2758, 0.8784], ["O", 0.7302, 0.0323, 0.4252], ["O", 0.2569, 0.7764, 0.7054], ["Sc", 0.8988, 0.1626, 0.7542], ["Sc", 0.7282, 0.0342, 0.9757], ["Sc", 0.3763, 0.957, 0.6638], ["O", 0.7444, 0.1774, 0.8565], ["O", 0.0037, 0.2968, 0.3006], ["O", 0.9658, 0.5876, 0.643], ["O", 0.5136, 0.4452, 0.3502], ["Sc", 0.0174, 0.1168, 0.013], ["O", 0.5276, 0.6255, 0.5045], ["La", 0.1466, 0.3632, 0.8482], ["Sc", 0.6751, 0.4276, 0.2488], ["O", 0.5752, 0.5573, 0.1566], ["O", 0.9993, 0.8317, 0.7002], ["O", 0.0884, 0.7506, 0.1679], ["Sc", 0.8488, 0.845, 0.807], ["La", 0.8383, 0.1679, 0.2819], ["O", 0.3894, 0.881, 0.486], ["Sc", 0.2146, 0.9379, 0.4438], ["Sc", 0.4387, 0.9062, 0.2916], ["La", 0.1389, 0.9029, 0.8329], ["O", 0.4927, 0.6499, 0.9229], ["Sc", 0.9023, 0.6026, 0.2674], ["Sc", 0.1059, 0.6195, 0.0258], ["O", 0.1348, 0.2505, 0.0701], ["La", 0.9436, 0.963, 0.516], ["O", 0.5001, 0.0702, 0.3035], ["O", 0.2596, 0.5118, 0.9807], ["Sc", 0.6329, 0.4579, 0.4903], ["Sc", 0.5505, 0.1397, 0.1461], ["O", 0.8147, 0.9905, 0.6998], ["O", 0.7548, 0.4979, 0.6108], ["O", 0.3357, 0.702, 0.2669], ["O", 0.1526, 0.3476, 0.6302], ["Sc", 0.5004, 0.6319, 0.3124], ["La", 0.531, 0.2203, 0.7915], ["O", 0.1292, 0.9749, 0.0525], ["O", 0.5353, 0.349, 0.6042], ["La", 0.7793, 0.3618, 0.9556], ["O", 0.9582, 0.7294, 0.9393], ["Sc", 0.9417, 0.5761, 0.8228], ["La", 0.3052, 0.116, 0.0042], ["Sc", 0.1076, 0.6985, 0.6117], ["La", 0.2153, 0.2306, 0.293], ["La", 0.9518, 0.3914, 0.5528], ["La", 0.4378, 0.429, 0.0414], ["O", 0.8288, 0.4746, 0.1535], ["O", 0.9194, 0.3483, 0.7678], ["O", 0.5802, 0.398, 0.8873], ["O", 0.6936, 0.8615, 0.9237], ["La", 0.6527, 0.8928, 0.5855], ["O", 0.7031, 0.0293, 0.1534], ["O", 0.5854, 0.7976, 0.2881], ["Sc", 0.1753, 0.5982, 0.3336], ["O", 0.9642, 0.1759, 0.5885], ["O", 0.7527, 0.56, 0.3728], ["O", 0.3911, 0.2381, 0.1429], ["O", 0.6459, 0.2903, 0.1375], ["La", 0.7013, 0.6746, 0.0438], ["O", 0.2074, 0.0087, 0.628], ["O", 0.242, 0.7615, 0.9685], ["O", 0.2617, 0.9589, 0.2769], ["O", 0.8308, 0.7553, 0.1844], ["Sc", 0.0038, 0.3742, 0.137], ["O", 0.0002, 0.4683, 0.9673], ["O", 0.389, 0.5613, 0.7047], ["Sc", 0.9634, 0.8647, 0.1123], ["O", 0.3395, 0.9907, 0.8371], ["O", 0.5418, 0.087, 0.9695], ["O", 0.111, 0.0886, 0.4244], ["O", 0.9038, 0.976, 0.9596], ["O", 0.7545, 0.7385, 0.689]]}, "structure_after_r2scan": {"lattice_angstrom": [[11.402, -0.103, 0.263], [-0.103, 11.053, 0.274], [0.263, 0.274, 11.31]], "sites_fractional": [["O", 0.4131, 0.9472, 0.1132], ["La", 0.4789, 0.8641, 0.9309], ["Sc", 0.1662, 0.1734, 0.5842], ["O", 0.1426, 0.5953, 0.8052], ["La", 0.5177, 0.1965, 0.4543], ["O", 0.9672, 0.5754, 0.4183], ["Sc", 0.2649, 0.8314, 0.1533], ["La", 0.3338, 0.4372, 0.5294], ["O", 0.5228, 0.0676, 0.6271], ["Sc", 0.8527, 0.665, 0.5479], ["Sc", 0.7585, 0.8879, 0.2769], ["O", 0.0499, 0.5172, 0.1979], ["O", 0.7887, 0.5921, 0.8823], ["O", 0.4956, 0.8108, 0.6983], ["O", 0.0699, 0.8313, 0.5093], ["Sc", 0.31, 0.6395, 0.8478], ["O", 0.817, 0.8091, 0.4378], ["O", 0.694, 0.3144, 0.3887], ["Sc", 0.3868, 0.7112, 0.5841], ["O", 0.086, 0.1355, 0.8595], ["O", 0.2038, 0.4332, 0.3664], ["La", 0.598, 0.5858, 0.7433], ["O", 0.8819, 0.221, 0.0553], ["O", 0.2337, 0.6377, 0.5058], ["O", 0.9211, 0.9857, 0.1961], ["O", 0.3134, 0.2293, 0.4785], ["O", 0.3556, 0.2833, 0.8784], ["O", 0.7481, 0.0288, 0.4006], ["O", 0.2622, 0.7833, 0.709], ["Sc", 0.9147, 0.1449, 0.7736], ["Sc", 0.7274, 0.0393, 0.9699], ["Sc", 0.3808, 0.9556, 0.6694], ["O", 0.7465, 0.1803, 0.8411], ["O", 0.9819, 0.2692, 0.2887], ["O", 0.9747, 0.5867, 0.6564], ["O", 0.4964, 0.4419, 0.3585], ["Sc", 0.0062, 0.0975, 0.0343], ["O", 0.5234, 0.6263, 0.5034], ["La", 0.1475, 0.3632, 0.8511], ["Sc", 0.6461, 0.4188, 0.238], ["O", 0.5664, 0.5564, 0.1458], ["O", 0.9897, 0.7941, 0.754], ["O", 0.1181, 0.731, 0.2036], ["Sc", 0.8286, 0.8591, 0.7877], ["La", 0.7969, 0.1794, 0.2545], ["O", 0.3895, 0.8841, 0.491], ["Sc", 0.2116, 0.9326, 0.4615], ["Sc", 0.4384, 0.9012, 0.3047], ["La", 0.1365, 0.9013, 0.8481], ["O", 0.4933, 0.6468, 0.9146], ["Sc", 0.8735, 0.578, 0.269], ["Sc", 0.1225, 0.6058, 0.0483], ["O", 0.1218, 0.24, 0.0772], ["La", 0.9352, 0.9974, 0.4896], ["O", 0.5077, 0.0672, 0.3086], ["O", 0.2623, 0.5069, 0.9847], ["Sc", 0.6348, 0.4621, 0.4848], ["Sc", 0.529, 0.1182, 0.1372], ["O", 0.8186, 0.9923, 0.6711], ["O", 0.7625, 0.5072, 0.5898], ["O", 0.3763, 0.7242, 0.2567], ["O", 0.1615, 0.3503, 0.6401], ["Sc", 0.52, 0.6357, 0.3123], ["La", 0.5403, 0.2203, 0.7823], ["O", 0.1289, 0.9573, 0.0568], ["O", 0.5317, 0.3548, 0.6033], ["La", 0.7871, 0.3681, 0.9348], ["O", 0.0047, 0.7299, 0.9845], ["Sc", 0.9676, 0.6157, 0.8425], ["La", 0.2911, 0.1199, 0.9981], ["Sc", 0.1176, 0.7009, 0.6341], ["La", 0.1987, 0.2398, 0.2907], ["La", 0.9573, 0.3925, 0.5783], ["La", 0.442, 0.4221, 0.0242], ["O", 0.8158, 0.4527, 0.1531], ["O", 0.9336, 0.3333, 0.7798], ["O", 0.594, 0.4034, 0.8737], ["O", 0.6932, 0.8623, 0.9222], ["La", 0.6451, 0.8895, 0.5523], ["O", 0.6914, 0.0194, 0.1444], ["O", 0.5964, 0.8102, 0.3095], ["Sc", 0.1356, 0.5931, 0.3467], ["O", 0.9822, 0.1738, 0.6047], ["O", 0.7092, 0.565, 0.3382], ["O", 0.3778, 0.2302, 0.1392], ["O", 0.6272, 0.2778, 0.1335], ["La", 0.7062, 0.6751, 0.0412], ["O", 0.2179, 0.0123, 0.6354], ["O", 0.2649, 0.7623, 0.9794], ["O", 0.2598, 0.9404, 0.2931], ["O", 0.8393, 0.7429, 0.1849], ["Sc", 0.989, 0.3633, 0.131], ["O", 0.0065, 0.4738, 0.9711], ["O", 0.3872, 0.5643, 0.7055], ["Sc", 0.9946, 0.8358, 0.1297], ["O", 0.3471, 0.991, 0.8397], ["O", 0.5498, 0.0833, 0.9569], ["O", 0.1233, 0.0893, 0.4323], ["O", 0.9008, 0.9953, 0.9113], ["O", 0.7451, 0.7481, 0.6728]]}, "run_times": ["r²SCAN and HSE06 on the channel's crystal in our DFT code (8 atoms): 8 s on 16 vCPUs (Intel Xeon).", "melt, quench and vibrations of the glass with PET-MAD, 6 runs (100 atoms): 1,692 to 2,012 s each on 4 vCPUs (AMD EPYC).", "r²SCAN relaxation of the glass in our DFT code, 6 runs (100 atoms): 200 to 399 s each on 16 vCPUs (AMD EPYC, Intel Xeon).", "levels of the glass in our DFT code, once with HSE06 and twice with dielectric-dependent PBE0, 6 runs (100 atoms): 235 to 506 s each on 16 vCPUs (AMD EPYC, Intel Xeon).", "melt and quench of the insulator on the channel with PET-MAD, 10 runs (275 atoms): 928 to 2,354 s each on 16 vCPUs (AMD EPYC, Intel Xeon).", "r²SCAN relaxation of the stack in our DFT code, 10 runs (371 atoms): 235 to 701 s each on 16 vCPUs (AMD EPYC, Intel Xeon)."]}